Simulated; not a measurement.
{"formula": "PdTeSe2", "space_group": "P2/c", "property": "electric field gradients and quadrupole couplings", "method": {"name": "r²SCAN", "program": "dft", "known_error": "In our tests on 74 crystals, 83 quadrupole couplings of various elements lay typically 10% from the measured ones, and within 25% four times in five, though small ones can be far off."}, "notes": ["The gradients are for atoms at rest. Vzz is the tensor's principal value of largest size.", "Spin–orbit coupling is left out, which can move the gradients at and beside Te. In our tests it moved some heavy elements' by next to nothing, and Bi's in Bi₂Se₃ by over half."], "caution": "Some of these results are doubtful; see the notes after them.", "structure": {"cell": {"a": 7.877, "b": 3.913, "c": 6.32, "beta": 90.76}, "sites": [["Pd", "2e", 0, 0.2574, 0.25], ["Te", "2b", 0.5, 0.5, 0], ["Se", "4g", 0.1665, 0.2514, 0.9157]], "relaxed_in": "r²SCAN", "starting_structure": "a calculated one from the Alexandria database"}, "values": {"sites": {"Pd": {"Vzz_1e21_V_per_m2": null}, "Te": {"Vzz_1e21_V_per_m2": -65.0, "asymmetry": 0.6}, "Se": {"Vzz_1e21_V_per_m2": 11.1, "asymmetry": 0.61, "Vzz_axis": "at 71° to its shortest bond (to Pd)"}}}, "ground_state": {"method": "r²SCAN", "program": "dft", "energy_above_hull_meV_per_atom": 94, "magnetic_order": "none"}, "notes_on_the_results": {"notes": ["In 10²¹ V/m², Vzz comes out as +1.64 (asymmetry 0.13) at Pd. That isn't given as a value, since it's what is left of large parts that cancel, on which our codes have disagreed.", "By Löwdin's projections, Se's p orbital along the axis of Vzz holds 1.34 electrons, and the two across it 1.48 each on average. These counts move charge from anions to cations, so they compare only between sites with like neighbours, and to about 0.03 electron. In our tests an imbalance of under 0.2 electron followed the gradient poorly.", "At Te, a coarser mesh of k-points may change the gradient by up to a quarter, or by 0.04 × 10²¹ V/m² where it is small."]}, "run_times": {"this_property": ["r²SCAN single point with electric field gradients, 2 runs (8 atoms): 24 s (2,048 k-points) and 25 s (896 k-points) on 16 vCPUs (AMD EPYC).", "r²SCAN single point (8 atoms, 448 k-points): 12 s on 16 vCPUs (AMD EPYC).", "Together these used 16 vCPU-minutes."]}}